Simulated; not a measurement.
{"formula": "TeSe2", "space_group": "P2_1/c", "property": "electric field gradients and quadrupole couplings", "method": {"name": "r²SCAN+rVV10", "program": "dft", "known_error": "In our tests on 74 crystals, 83 quadrupole couplings of various elements lay typically 10% from the measured ones, and within 25% four times in five, though small ones can be far off."}, "notes": ["The gradients are for atoms at rest. Vzz is the tensor's principal value of largest size. A site's number counts its element's sites in the structure's order.", "Spin–orbit coupling is left out, which can move the gradients at and beside Te. In our tests it moved some heavy elements' by next to nothing, and Bi's in Bi₂Se₃ by over half.", "The remaining notes are on the crystal's structure and ground state.", "Without spin–orbit coupling, a narrow gap in r²SCAN+rVV10 of a compound of Sb, Te, Hg or Tl can be too wide as well as too narrow."], "values": {"sites": {"Te": {"Vzz_1e21_V_per_m2": -99.3, "asymmetry": 0.19}, "Se1": {"Vzz_1e21_V_per_m2": -47.8, "asymmetry": 0.59, "Vzz_axis": "at 88° to its shortest bond (to Se)"}, "Se2": {"Vzz_1e21_V_per_m2": -45.9, "asymmetry": 0.54, "Vzz_axis": "at 89° to its shortest bond (to Se)"}}}, "structure": {"cell": {"a": 8.548, "b": 6.467, "c": 6.736, "beta": 104.9}, "sites": [["Te", "4e", 0.2478, 0.0043, 0.0337], ["Se", "4e", 0.1313, 0.5395, 0.8578], ["Se", "4e", 0.3453, 0.1164, 0.6096]], "relaxed_in": "r²SCAN+rVV10", "starting_structure": "a calculated one from the Open Quantum Materials Database"}, "ground_state": {"method": "r²SCAN+rVV10", "program": "dft", "energy_above_hull_meV_per_atom": 53, "magnetic_order": "none"}, "notes_on_the_results": {"notes": ["By Löwdin's projections, Se1's p orbital along the axis of Vzz holds 1.77 electrons, and the two across it 1.20 each on average; Se2's p orbital along the axis of Vzz holds 1.76 electrons, and the two across it 1.20 each on average. These counts move charge from anions to cations, so they compare only between sites with like neighbours, and to about 0.03 electron. In our tests such counts followed large changes of a gradient, but not always those of about 10%.", "The remaining notes are on the crystal's structure and ground state.", "The crystal lies 53 meV per atom above another structure of this formula, one from the Materials Project in space group C2."]}, "run_times": {"this_property": ["r²SCAN+rVV10 single point with electric field gradients (12 atoms, 120 k-points): 10 s on 16 vCPUs (AMD EPYC).", "r²SCAN+rVV10 single point (12 atoms, 120 k-points): 17 s on 16 vCPUs (Intel Xeon).", "Together these used 7.2 vCPU-minutes."]}}